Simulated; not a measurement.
{"property": "core-level binding energies and their shifts (XPS)", "surface": "bare Ge(100), with buckled dimers (p(2×2))", "species": "H2S (hydrogen sulfide), adsorbed whole. Its S is bonded to 1 Ge of the surface.", "structure_from": "r²SCAN+rVV10 in our DFT code relaxed it, after a search with a learned potential. It's the lowest structure found in which the adsorbate stays whole, and its reactions, which may lead lower, weren't searched for. In that functional it lies at -0.79 eV from the clean slab and the free adsorbate.", "series": ["Core levels after adsorption of the hydrides of Si, P, S and Cl on bare Ge(100), with buckled dimers (p(2×2)), changing the element", "Core levels after adsorption of the hydrides of group 16 on bare Ge(100), with buckled dimers (p(2×2)), changing the element", "Core levels after adsorption of H2S and the thiols, RSH, on bare Ge(100), with buckled dimers (p(2×2)), changing the group R", "Core levels after adsorption of H2S on the bare (100) faces of group IV, changing the crystal", "Core levels after adsorption of H2S on Ge(100), changing how the surface is ended"], "slab": "The slab was cut from the bulk crystal, with 7 atomic layers and an H-capped back. The lowest 2 layers and their H are held. Here its cell has 56 Ge, 18 H and S in all, on 1.28 nm², which makes 0.78 of the added species per nm². The p(2×2) buckling stands in for the real face's closely related c(4×2).", "definition": "A binding energy is the energy that takes one electron out of that atom's core shell, with the other electrons relaxed and the nuclei held, as in the main line of an X-ray photoelectron spectrum (XPS). It counts from the clean face's vacuum level, with the substrate's own lines held where they are on the clean face, as spectra are aligned in practice. A measured spectrum counts from the sample's Fermi level, and so lies several eV lower, so it's the distances between the lines here, the substrate's included, that compare with one. A shift is this line less the other, so that a positive one is a higher binding energy. Its initial-state part is the change in the depth of the shell's Kohn–Sham level without a hole, and its final-state part is the rest, which is negative where the hole is better screened. Satellites, multiplets and vibrations are left out.", "method": "Plane-wave PAW DFT in VASP 6.6.1, in r²SCAN, HSE06 and PBEsol, all on that one structure, with a cutoff of 450 eV, real-space projectors, Gaussian smearing of 0.05 eV, a shifted 2×2 mesh, and the Coulomb kernel cut off across the vacuum. The PAW files are Ge_d, H and S_GW. Each energy is the difference of two self-consistent total energies, with and without the hole (ΔSCF). The hole is spherical and has no spin, and the rest of the core is frozen. The runs have no spin. The electron leaves the slab. Our own classical correction turns the thin slab, with a hole in every cell, into a thick solid with one hole. It treats the hole as a charge in a layered dielectric (after Komsa and Pasquarello, Phys. Rev. Lett. 110, 095505, 2013), whose permittivity is the slab's own answer to a field in r²SCAN. With a hole the bands' fillings are held, with few or no empty bands, so VASP's warnings of too few bands and of their order are expected. The energy is minimised until a step gains under 3 meV, or for at most 16 steps (twice, if those still gain over 30), in PBEsol from the ground state's orbitals, and then in each other functional from the last one's. That aims at the state which grows out of the ground state, though where the hole pulls an empty level down, electrons can drift into it. Ge's 3d shell is in the valence, so a hole in its 3p shell stands in for one in 3d. HSE06 took one point of that mesh, plus r²SCAN's change from there to the whole mesh. Charges are Bader's, from critic2, and count the hole's own. They're only a rough guide to a shift, since a hole makes its atom's basin swell, and the border between two atoms of one element moves easily. So a species' gain of Bader electrons overstates what the hole draws from the slab, most of all where its atom is bonded to the surface. A bond here is a distance within about 0.4 Å of the sum of two covalent radii.", "scale": "The calculation gives only differences, so each functional is made to match one measured line of each element, which no shift depends on: S 2p3/2 at 170.2 eV in H2S gas (as given by Jolly, 1980); Ge 3d5/2 at 36.85 eV in GeH4 gas (our estimate from the unresolved doublet's 36.9 eV in Perry and Jolly, 1973, on a later calibration).", "known_errors": "Our lab check was on bare and ended faces of Si, Ge, diamond and SiC, small organic molecules on Si and Ge, and bare III–V faces. r²SCAN missed 31 measured shifts between two lines of one element in one sample by 0.12 eV on average, or 25% of their mean size (HSE06 by 0.12 eV and PBEsol by 0.14 eV), and by 0.6 at most, and had the right sign in 24 of the 25 of 0.2 eV or more. It missed 6 distances between lines of unlike elements by 0.17 eV on average, or 0.06% (HSE06 by 0.16 eV and PBEsol by 0.24 eV), and by 0.3 at most. In a change of those from one species or surface to another it missed by 0.23 eV, or 25% of the changes' mean size. That met our own marks. It had no case like this one, with such a species on this sort of substrate, so these values' errors may be larger. On the molecules by which we chose the PAW files, r²SCAN's shifts differed on average from those of all-electron PySCF, whose whole core relaxes, by 0.29 eV for S (6%; 6 molecules; 0.05 eV in the final-state part alone) and 0.04 eV for Ge (1%; 5 molecules; 0.10 eV in the final-state part alone). In tests on a few insulators and semiconductors, a line moved by 0.03 eV on average and 0.16 at most with the holes twice as far apart, at the same coverage (21 holes, in PBEsol); by 0.03 eV on average and 0.10 at most with a thicker slab (9 holes, in PBEsol); by 0.01 eV on average and 0.08 at most with a finer k-mesh (15 holes, in PBEsol); by 0.03 eV on average and 0.13 at most with a cutoff of 600 eV and exact projectors (9 holes, in r²SCAN). No shift of a surface species from a free molecule was checked against measurements, and such a one also has the error of the face's vacuum level. The lines are for this coverage, and include the field of the species in the other cells. In three PBEsol tests outside metals, a quarter of the coverage moved a line by 0.14 to 0.37 eV, or 14 to 27% of the species' change to the vacuum level. A line also depends on its structure: bonds 0.02 Å shorter moved one molecule's Hf 4f by 0.22 eV.", "substrate": {"about": "Its own lines are of a hole on one atom near the clean slab's middle, which is only 4 Å under its outermost atoms, moved by their initial-state shifts to the mean of that element's atoms there.", "binding_energy_eV": {"Ge 3d5/2": {"r²SCAN": 33.8, "HSE06": 33.82, "PBEsol": 33.82}}, "standard_deviation_of_those_atoms'_levels_in_r²SCAN_eV": {"Ge": 0.07}, "electronic_permittivity_in_the_slab's_middle_in_r²SCAN": 16.4, "change_of_the_vacuum_level_from_the_clean_face's_in_r²SCAN_eV": -0.36}, "lines": [{"line": "S 2p3/2", "atom": "S1", "which_is": "S in H2S, bonded to 2 H, and to Ge of the surface", "atoms_like_it_with_itself": 1, "bond_lengths_ang": {"H": [1.35, 1.36], "surface Ge": [2.54]}, "height_over_the_clean_face's_outermost_heavy_atom_ang": 1.6, "doubt": "Its energy was slow to settle, probably as electrons drifted into a level that the hole pulls down. So every functional's value may include some or all of that transfer, and a measured line may be split, or lie higher. ", "binding_energy_eV": {"r²SCAN": 169.24, "HSE06": 169.28, "PBEsol": 169.05}, "shifts": [{"from": "free H2S's S bonded to 2 H", "eV": {"r²SCAN": -0.96, "HSE06": -0.92, "PBEsol": -1.15}, "initial-state_part_in_r²SCAN_eV": 2.24, "final-state_part_in_r²SCAN_eV": -3.2}], "in_r²SCAN": {"bader_charge_without_and_with_the_hole_e": [0.05, -0.1], "species'_gain_of_bader_electrons_with_the_hole": 0.5, "correction_for_the_hole's_images_already_included_eV": 2.34}}, {"line": "Ge 3d5/2", "atom": "Ge2", "which_is": "surface Ge bonded to 3 Ge, and to S of the species", "atoms_like_it_with_itself": 1, "bond_lengths_ang": {"Ge": [2.46, 2.46, 2.58], "species S": [2.54]}, "height_over_the_clean_face's_outermost_heavy_atom_ang": -0.7, "binding_energy_eV": {"r²SCAN": 34.16, "HSE06": 34.25, "PBEsol": 34.15}, "shifts": [{"from": "the substrate's own line", "eV": {"r²SCAN": 0.36, "HSE06": 0.42, "PBEsol": 0.32}, "initial-state_part_in_r²SCAN_eV": 0.28, "final-state_part_in_r²SCAN_eV": 0.08}], "in_r²SCAN": {"bader_charge_without_and_with_the_hole_e": [0.13, -0.1], "correction_for_the_hole's_images_already_included_eV": 2.16}}], "agreement_of_the_functionals": {"shifts_whose_sign_they_agree_on": 2, "shifts_whose_sign_they_disagree_on": 0, "their_mean_span": "0.16 eV, or 24% of the shifts' mean size"}, "clean_face's_top_atoms'_binding_energies_in_r²SCAN_eV": ["Ge bonded to 3 Ge, 0.0 Å deep: 33.29", "Ge bonded to 4 Ge, 1.6 Å deep: 33.65", "Ge bonded to 3 Ge, 0.8 Å deep: 33.86"], "structure": {"about": "In Å, with z along the outward normal. The atoms with lines are numbered, and the rest of the species and the slab's nearest atoms follow.", "cell_ang": [[11.313, 0.0, 0.0], [0.0, 11.313, 0.0], [0.0, 0.0, 22.0]], "atoms": ["S1 0.00 0.00 0.00", "Ge2 -0.96 0.69 -2.24", "H 0.89 1.03 0.00", "H 0.92 -0.87 -0.47", "Ge -1.92 -1.37 -3.19", "Ge 1.07 1.65 -3.26", "Ge -2.71 2.44 -1.52", "Ge 2.01 3.30 -1.60", "Ge 2.91 -3.19 -1.58", "Ge -3.17 0.05 -4.76", "Ge -0.35 2.91 -4.80"]}, "run_times": ["the ground state of a slab in VASP, in PBEsol and then r²SCAN, with its answer to a field (75 atoms): 668 s on 16 vCPUs (AMD EPYC).", "the ground state of a slab in VASP, in PBEsol and then r²SCAN and then HSE06 (75 atoms): 1,460 s on 16 vCPUs (AMD EPYC).", "a core hole of a slab in VASP, in PBEsol and then r²SCAN, 2 runs (75 atoms): 601 to 649 s each on 16 vCPUs (AMD EPYC).", "a core hole of a slab in VASP, in PBEsol and then r²SCAN and then HSE06, 2 runs (75 atoms): 1,534 to 1,580 s each on 16 vCPUs (AMD EPYC)."]}